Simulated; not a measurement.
{"conductor": "Ir (fcc)", "boundary": "Σ3 (77-5)/(-1 -1 11)[1-10] asymmetric tilt boundary", "disorientation_deg": 60.0, "series": ["The resistance of grain boundaries in Ir (fcc): the misorientation of the (111) twin, on other planes through [1-10]", "The resistance of the Σ3 (77-5)/(-1 -1 11)[1-10] asymmetric tilt boundary in cubic conductors"], "method": "Landauer transmission at zero bias between two semi-infinite perfect crystals, from plane-wave PAW DFT in our DFT code, in r²SCAN, PBEsol, LAK (the meta-GGA of Lebeda, Aschebrock and Kümmel) and PBEsol+SOC (with spin–orbit coupling), all on one structure. The junction's potential comes from a slab of 156 atoms, with about 15 Å or more of each crystal, k-points that span 38 Å or more, a Gaussian smearing of 0.1 eV and no search for lower electronic states. The program then solved that slab again with Fermi–Dirac occupations at 300 K, on k-points that it chose for an error of 1% in the resistance (351 inequivalent ones in r²SCAN, where the table of runs counts the first run's). Each crystal's potential comes from a bulk run of its own. The plane waves fade out smoothly around 570 eV in r²SCAN, 330 eV in PBEsol, 570 eV in LAK and 330 eV in PBEsol+SOC. The conductance per area, G, is averaged over the electrons' energies at 300 K, with the atoms at rest, and is summed over 349 inequivalent k-points in r²SCAN, which the program refined. With G₁ and G₂ the perfect crystals' ballistic conductances, the specific resistance is 1/G − (1/G₁ + 1/G₂)/2, a formula that takes the arriving electrons' directions to be randomised. 1 fΩ m² is 10⁻¹⁵ Ω m².", "structure_found_by": "The clean boundary is flat, ordered and at 0 K. 6,222 trials on interatomic potentials, ranked by the learned potential PET-MAD, proposed its forms. r²SCAN relaxed the best in a periodic bicrystal, whose boundaries are about 13 Å apart, and this is the lowest that ended soundly, or the simplest that ties with it. It was then set between two perfect crystals at r²SCAN's lattice, which were held at the offset of that bicrystal's grains, and r²SCAN relaxed the 25 Å between them again, in a slab with about 7 Å or more of each.", "tests": "On 15 ordered grain boundaries in 11 conductors, 25 Å of each crystal in the slab changed the resistance by at most 0.5%. Relaxing a region about 10 Å thicker around each of those boundaries changed its resistance by at most 2%. As a second code, SIESTA with TBtrans repeated 200 of our smaller ordered boundaries in PBEsol, on the same structures and by the same formula. Of those, 95 had a guest, and 183 were drawn at random. It gave no result on 2 more. Our DFT code's whole resistance differed from SIESTA's by a median 1.3%, and by at most 20%.", "lab_check": "This method missed its lab check. As a share of what measured polycrystals show for each boundary crossed, which is itself uncertain by up to twofold, the median resistance of clean coincidence boundaries was about 90% in Al, 20% in Cu and 20% in Ni. Against less certain measurements it was about 50% in Au and 80% in Mo. Aluminium's coherent twin resisted 9 times as much as in its one measurement, in each of two programs. Earlier studies by this method missed too, as real boundaries in bulk metals resisted more than the calculated ones.", "doubts": ["Some of these results are doubtful; see the notes after them."], "results": {"r²SCAN": {"specific_resistance_fOhm_m2": 0.487, "conductance_per_fOhm_m2": 1.004, "perfect_crystal's_ballistic_conductance_per_fOhm_m2": {"lower grain": 1.91, "upper grain": 2.02}, "percent_of_channels_reflected": {"lower grain": 47.4, "upper grain": 50.4}, "percent_that_must_reflect_for_want_of_a_channel_at_the_same_wavevector_of_this_cell": {"lower grain": 4.0, "upper grain": 10.0}, "program's_estimate_of_the_k_sum's_error_in_the_conductance_percent": 0.8}, "PBEsol": {"specific_resistance_fOhm_m2": 0.479, "conductance_per_fOhm_m2": 1.017, "perfect_crystal's_ballistic_conductance_per_fOhm_m2": {"lower grain": 1.93, "upper grain": 2.04}, "percent_of_channels_reflected": {"lower grain": 47.3, "upper grain": 50.2}, "percent_that_must_reflect_for_want_of_a_channel_at_the_same_wavevector_of_this_cell": {"lower grain": 5.0, "upper grain": 10.0}, "program's_estimate_of_the_k_sum's_error_in_the_conductance_percent": 0.8}, "LAK": {"specific_resistance_fOhm_m2": 0.505, "conductance_per_fOhm_m2": 0.9782, "perfect_crystal's_ballistic_conductance_per_fOhm_m2": {"lower grain": 1.88, "upper grain": 1.99}, "percent_of_channels_reflected": {"lower grain": 47.9, "upper grain": 50.8}, "percent_that_must_reflect_for_want_of_a_channel_at_the_same_wavevector_of_this_cell": {"lower grain": 4.0, "upper grain": 9.0}, "program's_estimate_of_the_k_sum's_error_in_the_conductance_percent": 0.8}, "PBEsol+SOC": {"specific_resistance_fOhm_m2": 0.519, "conductance_per_fOhm_m2": 0.9525, "perfect_crystal's_ballistic_conductance_per_fOhm_m2": {"lower grain": 1.84, "upper grain": 1.93}, "percent_of_channels_reflected": {"lower grain": 48.2, "upper grain": 50.7}, "percent_that_must_reflect_for_want_of_a_channel_at_the_same_wavevector_of_this_cell": {"lower grain": 5.0, "upper grain": 10.0}, "program's_estimate_of_the_k_sum's_error_in_the_conductance_percent": 0.9}}, "range_across_methods_as_percent_of_their_mean": 8.1, "resistivity_that_one_such_boundary_across_a_line_every_10_nm_would_add_uOhm_cm": {"r²SCAN": 4.87, "PBEsol": 4.79, "LAK": 5.05, "PBEsol+SOC": 5.19}, "copper_calculated_likewise": {"boundary": "Σ3 (77-5)/(-1 -1 11)[1-10] asymmetric tilt boundary", "specific_resistance_fOhm_m2": {"r²SCAN": 0.121, "PBEsol": 0.121, "LAK": 0.123}, "this_boundary's_over_that": {"r²SCAN": 4.0, "PBEsol": 4.0, "LAK": 4.1}}, "the_boundary": {"about": "In r²SCAN, for the clean boundary in the periodic bicrystal. A bond joins atoms within 3.28 Å. An atom is disturbed if its neighbours lie, as a root mean square, over a tenth of the shortest bond from their places in either grain.", "lattice_constants_A": [3.845, 3.845, 3.845], "energy_J_m2": 1.48, "excess_volume_A3_per_A2": 0.25, "repeat's_area_A2": 41.0, "the_boundary's_plane_is": "no mirror or glide plane", "disturbed_atoms_per_nm2": 34.2, "net_bonds_missing_per_nm2": 19.5, "shortest_distances_A": {"bicrystal": {"Ir–Ir": 2.57}, "bulk": {"Ir–Ir": 2.72}}}, "its_electrons": {"method": "r²SCAN", "percent_reflected_at_0.15_eV_below_the_Fermi_level_at_it_and_0.15_eV_above": [49, 49, 49], "least_and_most_Bader_charge_e": {"between_the_crystals": {"Ir": [-0.06, 0.05]}, "in_the_lower_crystal": {"Ir": -0.01}}}, "structure": {"repeat_in_the_plane_A": [[2.7188, 0.0, 0.0], [1.3594, 15.0765, 0.0]], "lower_crystal": {"fills_the_heights_below_A": 0.645, "vectors_A": [[-2.7188, 0.0, 0.0], [-1.3594, -15.0765, 0.0], [-1.3594, -2.3289, 0.3467]], "atoms_A": [["Ir", 0.0, 0.0, 6.713]]}, "atoms_between_A": [["Ir", 1.359, 9.444, 0.819], ["Ir", 2.719, 7.117, 1.175], ["Ir", 1.359, 4.788, 1.508], ["Ir", 2.719, 2.452, 1.855], ["Ir", 1.359, 0.12, 2.207], ["Ir", 1.359, 12.865, 2.553], ["Ir", 2.719, 10.539, 2.905], ["Ir", 1.359, 8.225, 3.263], ["Ir", 2.719, 5.894, 3.594], ["Ir", 1.359, 3.556, 3.923], ["Ir", 2.719, 1.214, 4.286], ["Ir", 2.719, 13.954, 4.633], ["Ir", 1.359, 11.634, 4.98], ["Ir", 2.719, 9.335, 5.374], ["Ir", 1.359, 7.002, 5.684], ["Ir", 2.719, 4.661, 5.987], ["Ir", 1.359, 2.335, 6.341], ["Ir", 0.0, -0.019, 6.699], ["Ir", 2.719, 12.705, 7.076], ["Ir", 1.359, 10.42, 7.486], ["Ir", 2.719, 8.094, 7.786], ["Ir", 1.359, 5.758, 8.054], ["Ir", 2.719, 3.458, 8.409], ["Ir", 1.359, 1.109, 8.734], ["Ir", 1.359, 13.804, 9.107], ["Ir", 2.719, 11.502, 9.64], ["Ir", 1.359, 9.18, 9.906], ["Ir", 2.719, 6.845, 10.155], ["Ir", 1.359, 4.557, 10.496], ["Ir", 2.719, 2.251, 10.78], ["Ir", 2.719, 14.968, 11.055], ["Ir", 1.359, 10.787, 12.041], ["Ir", 1.359, 7.829, 12.222], ["Ir", 1.359, 13.354, 12.586], ["Ir", 2.719, 5.588, 12.717], ["Ir", 1.359, 3.331, 12.868], ["Ir", 2.719, 0.989, 13.091], ["Ir", 2.719, 9.183, 13.929], ["Ir", 2.719, 11.76, 14.229], ["Ir", 2.719, 14.42, 14.682], ["Ir", 1.359, 4.854, 15.105], ["Ir", 1.359, 2.068, 15.111], ["Ir", 1.359, 7.516, 15.55], ["Ir", 1.359, 10.207, 16.031], ["Ir", 1.359, 12.856, 16.373], ["Ir", 2.719, 0.465, 16.727], ["Ir", 2.719, 3.271, 17.001], ["Ir", 2.719, 5.905, 17.251], ["Ir", 2.719, 8.576, 17.677], ["Ir", 2.719, 11.289, 18.101], ["Ir", 2.719, 13.97, 18.442], ["Ir", 1.359, 1.635, 18.752], ["Ir", 1.359, 4.329, 19.087], ["Ir", 1.359, 6.987, 19.403], ["Ir", 1.359, 9.667, 19.771], ["Ir", 1.359, 12.38, 20.169], ["Ir", 0.0, 0.023, 20.487], ["Ir", 2.719, 2.726, 20.827], ["Ir", 2.719, 5.413, 21.172], ["Ir", 2.719, 8.089, 21.509], ["Ir", 2.719, 10.781, 21.873], ["Ir", 2.719, 13.497, 22.224], ["Ir", 1.359, 1.124, 22.561], ["Ir", 1.359, 3.816, 22.906], ["Ir", 1.359, 6.507, 23.255], ["Ir", 1.359, 9.197, 23.596], ["Ir", 1.359, 11.9, 23.949], ["Ir", 1.359, 14.604, 24.292], ["Ir", 2.719, 2.223, 24.638], ["Ir", 2.719, 4.917, 24.979]], "upper_crystal": {"fills_the_heights_above_A": 25.16, "vectors_A": [[2.7188, 0.0, 0.0], [1.3594, 15.0765, 0.0], [0.0, 2.6966, 0.3467]], "atoms_A": [["Ir", 1.359, 4.302, 19.093]]}}, "notes_on_the_results": {"doubts": ["In PBEsol+SOC: the program didn't reach its target for the k-points.", "In the transmission's longer slab r²SCAN leaves a force of 0.14 eV/Å on a relaxed atom."]}, "run_times": ["r²SCAN relaxation between two leads, in our DFT code (110 atoms): 20 s on one H100.", "r²SCAN transmission in our DFT code (156 atoms): 5,783 s on one H200.", "PBEsol transmission in our DFT code (156 atoms): 1,624 s on one H200.", "LAK transmission in our DFT code (156 atoms): 6,185 s on one H200.", "PBEsol+SOC transmission in our DFT code (156 atoms): 3,931 s on one H200."]}